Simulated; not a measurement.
{"formula": "PdCl4", "space_group": "C2/c", "property": "effective masses", "method": {"name": "r²SCAN+rVV10 without spin–orbit coupling or phonons, as the bare bands' conductivity masses, averaged over each edge's carriers at 300 K", "program": "The DFT code and BoltzTraP2 26.3.1"}, "notes": ["A carrier's mass is the harmonic mean over directions.", "The distance to the next band is the least at one k-point, among the states within 0.1 eV of the edge.", "Coordinates of k are in the reciprocal axes of the conventional cell."], "caution": "Some of these results are doubtful; see the notes after them.", "values": {"electron_mass_mₑ": 3.4, "electron_masses_by_direction_mₑ": {"at 11° from the normal to the ab plane": 1.6, "at 11° from a": 6.5, "along b": 9.8}, "electron_density_of_states_mass_mₑ": 6.6, "effective_density_of_conduction_states_at_300_K_per_cm3": 4.3e+20, "conduction_bottom_at": "near k = (0.23, 1, 0.14)", "distance_to_the_next_conduction_band_eV": 0.0, "hole_mass_mₑ": 2.7, "hole_masses_by_direction_mₑ": {"at 6° from c": 1.8, "along b": 2.2, "at 6° from the normal to the bc plane": 10}, "hole_density_of_states_mass_mₑ": 2.9, "effective_density_of_valence_states_at_300_K_per_cm3": 1.3e+20, "valence_top_at": "zone-boundary point k = (0, 1, 0)", "distance_to_the_next_valence_band_eV": 0.07}, "structure": {"cell": {"a": 6.852, "b": 13.649, "c": 5.978, "beta": 124.58}, "sites": [["Pd", "4e", 0, 0.0628, 0.25], ["Cl", "8f", 0.2325, 0.0625, 0.724], ["Cl", "8f", 0.2382, 0.1784, 0.2483]], "relaxed_in": "r²SCAN+rVV10", "starting_structure": "a calculated one from the Open Quantum Materials Database"}, "ground_state": {"method": "r²SCAN+rVV10", "program": "dft", "energy_above_hull_meV_per_atom": 16, "magnetic_order": "none"}, "notes_on_the_results": {"notes": ["The gap of these bands, 0.84 eV, is well under HSE06's with spin–orbit coupling, 1.82, so their edges may be other states than the real ones, or have other shapes.", "The remaining notes are on the crystal's structure and ground state.", "The crystal's relaxation moved far from the starting structure.", "Another structure of this formula, one built by analogy with a form of PtI₄, in space group Pbca, lies 15 meV per atom below the crystal.", "In our tests on compounds of Rh, Ir, Pd, Pt or Au with oxygen or a halogen, so narrow a gap in r²SCAN+rVV10 was typically 45 to 65% narrower than HSE06's, which may itself be too wide."], "on_the_method": {"known_error": "We have no test on bands as narrow as its electrons', whose masses depend strongly on the functional, and whose real carriers often hop as small polarons."}}, "run_times": {"this_property": ["r²SCAN+rVV10 single point with band energies, 5 runs (10 atoms, 120 k-points): from 5 s (bands at 75 k-points) to 21 s (bands at 320 k-points) on 16 vCPUs, summing to 49 s.", "BoltzTraP2, band interpolation and Boltzmann transport (10 atoms, 9 bands, 591 irreducible k-points): 7 s on 4 vCPUs (Intel Xeon).", "Together these used 14 vCPU-minutes."]}}